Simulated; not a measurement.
{"fragment": "CHCHCHCHCHCH", "formula": "C6H6", "face": "Ir(100)", "about": "Part of a network of reactions for the thermal atomic layer deposition of Ir on itself. The slab was cut from the crystal at rev-vdW-DF2's lattice (a = 3.859 Å), and is 7.7 Å thick, with its lowest 60% of atoms held. In rev-vdW-DF2 its surface energy is 22% above that of the lowest face that was tried, (111). In rev-vdW-DF2's tests of this slab with Cl, CO and an adatom, a finer k-mesh than the energies' moved an energy of adsorption by up to 0.009 eV (0.5%), a wider cell (where the site was the same) by 0.02 eV (0.9%), and more held layers by 0.06 eV (3.3%), where the percentages are of those energies' mean size. This face is as it was cut. A real clean Ir(100) takes on a denser, nearly hexagonal top layer, which many adsorbates undo, and which wasn't calculated.", "method": "Plane-wave PAW DFT. rev-vdW-DF2 made the structures and vibrations, from starts that learned potentials proposed, and r²SCAN+rVV10, optB88-vdW and RPBE are single points on those structures. optB88-vdW is close kin to rev-vdW-DF2, so their agreement shows little, and RPBE has no dispersion, so it binds large fragments too weakly. A star marks what is adsorbed. Each fragment is alone in its cell on a clean face, where a film that grows is crowded and rough. Energies are electronic, with no zero-point energy unless they say so. The slab is Ir80, with its lowest 48 atoms held, in a cell of 1.19 nm² by 25 Å, with a dipole correction. Its k-mesh is 2×2 shifted for structures and 3×3 shifted for energies, which are extrapolated from a Gaussian smearing of 0.2 eV. Each energy had a search for lower electronic states. rev-vdW-DF2's also tested for a magnet, and the other methods have spin only where it found one. Free molecules and solids were relaxed in rev-vdW-DF2 too, in cells and meshes of their own, and each method has one cutoff for them and the slab. Atoms count as bonded within 1.22 times the sum of their covalent radii plus 0.1 Å, and hollows of different stacking aren't told apart. Wavenumbers are with the slab held still, so by the reduced mass the stretch of a bond to one of its atoms is too low, by up to about half where that atom is much the lighter.", "search": "The learned potential PET-MAD relaxed 112 starts, which were made by docking it at random sites. It then tried 96 changes to the lowest. Another learned potential relaxed 144 more starts. DFT relaxed 3 of the proposed structures.", "known_errors": ["Against 9 binding energies of H, O and small molecules on Ru, Rh and Ir, derived from measurements, the mean absolute error was 0.33 eV (29% of the mean size) in rev-vdW-DF2, 0.49 (43%) in r²SCAN+rVV10, 0.33 (29%) in optB88-vdW and 0.29 (25%) in RPBE. In rev-vdW-DF2, all of them were too strong. RPBE's error is mostly that of NH₃ and two alkanes, which it binds too weakly or not at all. In rev-vdW-DF2, 7 differences between them of over 0.2 eV (0.61 on average) were 25% off, and 100% had the right sign. So rev-vdW-DF2 missed our pass mark (0.2 eV and 25%, with differences under 50% off and 85% right in sign). Trends between faces are barely tested. No measured case had a halogen, a precursor or a large ligand, or was on Mo or a compound.", "A random 75 early fragments were searched again, about three times as hard and from another seed. In rev-vdW-DF2 that found a state over 0.1 eV lower (3% of a mean formation energy) in 6 of them, by at most 0.8 eV. The larger ones among them had had about 50 to 65 starts on PET-MAD, where later ones have 112."], "first_starts_that_became_something_else_on_PET-MAD": {"CHCHCHCHCHC* + H*": 11, "CHCHCHCHCCH* + H*": 8, "CHCHCHCCHCH* + H*": 7, "cyclo[CCHCHCHCHCH]* + H*": 2, "others": 8}, "formation_energy_eV": {"reaction": "6 CH4(g) → CHCHCHCHCHCH* + 9 H2(g)", "rev-vdW-DF2": 3.52, "r²SCAN+rVV10": 3.88, "optB88-vdW": 3.69, "RPBE": 5.89, "range": "2.37 eV, 56% of their mean size (0.36 eV without RPBE)", "signs": "agree"}, "in_rev-vdW-DF2": {"bonded": "C to 2 Ir (×2); C to 1 Ir (×4)", "bonds_to_the_slab_Å": {"C1–Ir(s)": [2.04, 2.16], "C3–Ir(s)": [2.31], "C5–Ir(s)": [2.12], "C7–Ir(s)": [2.12], "C9–Ir(s)": [2.31], "C11–Ir(s)": [2.04, 2.16]}, "own_bonds_Å": {"C1–C3": 1.43, "C3–C5": 1.48, "C5–C7": 1.5, "C7–C9": 1.48, "C9–C11": 1.43}, "bader_charge_e": -0.49, "bader_charges_e": {"C1": -0.25, "C3": -0.07, "C5": -0.08, "C7": -0.08, "C9": -0.07, "C11": -0.25}, "work_function_eV": {"clean": 5.81, "with_it": 4.86}, "d_band_centre_of_the_bonded_atoms_when_clean_eV": -2.02, "largest_move_of_a_slab_atom_Å": 0.13, "wavenumbers_cm-1": "125 212 249 326 347 369 373 500 525 532 547 618 665 780 782 831 870 895 918 937 973 1033 1128 1135 1211 1221 1254 1319 1348 1358 2969 2969 2996 2998 3016 3018", "poses_and_their_eV_above_it_on_the_structures_mesh": [["C to 2 Ir (×2); C to 1 Ir (×4)", 0.0], ["C to 2 Ir (×3); C to 1 Ir (×3)", 0.42], ["C to 2 Ir (×2); C to 1 Ir (×4)", 0.5]], "structure_Å": "C1 0.00 0.00 1.66; H2 -0.03 -0.91 2.27; C3 0.92 1.00 2.10; H4 1.67 0.68 2.83; C5 0.78 2.47 2.00; H6 1.50 3.01 2.63; C7 -0.60 3.04 2.00; H8 -1.33 2.49 2.63; C9 -0.74 4.50 2.10; H10 -1.50 4.83 2.83; C11 0.18 5.51 1.66; H12 0.20 6.42 2.27; Ir(s) -1.30 0.03 0.08; Ir(s) 1.51 0.00 0.11; Ir(s) 1.46 2.75 0.01; Ir(s) -1.29 2.77 0.01; Ir(s) -1.34 5.51 0.11; Ir(s) 1.47 5.48 0.08"}, "run_times": ["a search for a fragment's poses with the learned potential PET-MAD (92 atoms): 686 s on 16 vCPUs (Intel Xeon).", "relaxations with a learned potential, and not DFT (92 atoms): 25 s on one shared H100.", "rev-vdW-DF2 relaxation of a slab, 4 runs (80 to 92 atoms): 58 to 384 s each on 16 vCPUs (AMD EPYC, Intel Xeon).", "rev-vdW-DF2 single point on a slab, with a search for lower electronic states, 3 runs (80 to 92 atoms): 29 to 641 s each on 16 vCPUs (AMD EPYC).", "r²SCAN+rVV10 single point on a slab, with a search for lower electronic states, 2 runs (80 to 92 atoms): 193 to 372 s each on 16 vCPUs (AMD EPYC, Intel Xeon).", "optB88-vdW single point on a slab, with a search for lower electronic states, 2 runs (80 to 92 atoms): 49 to 226 s each on 16 vCPUs (AMD EPYC, Intel Xeon).", "RPBE single point on a slab, with a search for lower electronic states, 2 runs (80 to 92 atoms): 56 to 122 s each on 16 vCPUs (AMD EPYC, Intel Xeon).", "rev-vdW-DF2 force constants of an adsorbate by finite differences in the DFT code, 2 runs (92 atoms): 877 to 1,119 s each on 16 vCPUs (AMD EPYC)."]}